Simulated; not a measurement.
{"formula": "CaCu5Al2", "space_group": "Immm", "property": "plasma frequency and Fermi velocity", "method": {"name": "r²SCAN", "program": "The DFT code and BoltzTraP2 26.3.1", "known_error": "In our tests on 28 metals, its plasma frequencies missed the measured ones by 13% in the median and were mostly too high, most of all in the magnets Fe and FeSn, at 1.7 and 2.6 times the measured."}, "notes": ["BoltzTraP2 interpolated the bands from 1976 irreducible k-points. The sums over the Fermi surface are at 300 K, without spin–orbit coupling. The plasma frequency is Drude's, unscreened. All electrons are taken to have one mean free path λ, which isn't calculated. Correlations that make electrons heavier are left out."], "values": {"plasma_frequency_eV": 6.28, "rms_fermi_velocity_1e5_m_per_s": 8.01, "resistivity_times_mean_free_path_1e-16_ohm_m2": 10.4, "lowest_plasma_frequency_eV": 5.48, "highest_plasma_frequency_eV": 6.69, "resistivity_times_mean_free_path_along_best_axis_1e-16_ohm_m2": 8.93, "resistivity_times_mean_free_path_along_worst_axis_1e-16_ohm_m2": 14.0}, "structure": {"cell": {"a": 3.76, "b": 6.641, "c": 10.011}, "sites": [["Ca", "2a", 0, 0, 0], ["Cu", "2d", 0.5, 0, 0.5], ["Cu", "8l", 0, 0.1844, 0.3717], ["Al", "4j", 0.5, 0, 0.2549]], "relaxed_in": "r²SCAN", "starting_structure": "a calculated one from the Alexandria database"}, "ground_state": {"method": "r²SCAN", "program": "dft", "energy_above_hull_meV_per_atom": 163, "magnetic_order": "none"}, "notes_on_the_results": {"notes": ["The plasma frequency is 6.69 eV along a, 6.60 along b and 5.48 along c, with a root mean square of 6.28. On their own k-mesh, these sums have 0.37 states per eV and atom at the Fermi level.", "The resistivity times λ is 8.93 × 10⁻¹⁶ Ω m² along b, 9.59 along a and 14.0 along c, with a harmonic mean of 10.4."]}, "run_times": {"this_property": ["r²SCAN single point with band energies (8 atoms, 384 k-points, bands at 102 k-points): 29 s on 4 vCPUs (Intel Xeon).", "r²SCAN single point with band energies, 7 runs (8 atoms, 384 k-points): from 6 s to 24 s (both of those: bands at 320 k-points) on 16 vCPUs, summing to 75 s.", "BoltzTraP2, band interpolation and Boltzmann transport, 4 runs (8 atoms, 6 bands): from 12 s (102 irreducible k-points) to 45 s (1,976 irreducible k-points) on 4 vCPUs (Intel Xeon), summing to 97 s.", "Together these used 28 vCPU-minutes."]}}